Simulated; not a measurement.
{"formula": "FrEuF3", "space_group": "Pm-3m", "property": "band gap", "method": {"name": "HSE06, without phonons or spin–orbit coupling", "program": "our DFT code", "known_error": "In our tests on three rock-salt chalcogenides of divalent europium, HSE06's gap was 1 to 1.5 eV narrower than the measured one, and we have no test on its other compounds."}, "notes": ["With divalent europium this gap depends on the code: VASP's is usually about 0.3 eV narrower than our DFT code's.", "HSE06 with spin–orbit coupling isn't set up here for magnets.", "Spin–orbit coupling, which is left out, may change this gap.", "The remaining notes are on the crystal's structure and ground state.", "Nearly all the compounds of Fr from which the hull is built are copies of like elements' compounds, so a missing competing phase is likelier than usual.", "r²SCAN can make the volume of a compound of divalent Eu 5% too small.", "r²SCAN can choose the wrong magnetic order in a metal."], "caution": "The crystal's structure or ground state is in some doubt; see the notes after the results.", "structure": {"cell": {"a": 4.802}, "sites": [["Fr", "1a", 0, 0, 0], ["Eu", "1b", 0.5, 0.5, 0.5], ["F", "3c", 0, 0.5, 0.5]], "relaxed_in": "r²SCAN", "starting_structure": "a guess, made by putting other elements into another crystal's structure, with its cell estimated from like compounds, by learned potentials and a fit to DFT's volumes"}, "values": {"band_gap_eV": 1.55, "gap_type": "direct", "valence_top_at": "Γ", "conduction_bottom_at": "Γ", "least_direct_gap_eV": 1.55, "band_gap_with_spin_orbit_eV": null}, "ground_state": {"method": "r²SCAN", "program": "our DFT code", "energy_above_hull_meV_per_atom": 3, "band_gap_eV": 0.0, "band_gap_with_spin_orbit_eV": 0.0, "magnetic_order": "ferromagnetic", "kind_of_order_is_decided_in_this_method": false}, "notes_on_the_results": {"notes": ["Both edges belong to the majority spin.", "The structure was relaxed as a metal's, since r²SCAN leaves it no gap.", "The remaining notes are on the crystal's structure and ground state.", "The magnetic order is undecided, since the lowest states are too close to rank with confidence.", "r²SCAN puts europium's filled 4f states too high, which often closes a gap, and then makes its magnetic order unreliable. In that functional the crystal's electrons nearly fill whole bands, so the real one may well be a semiconductor.", "Spin–orbit coupling takes the ground state's density of states at the Fermi level from 0.23 to 0.00 per eV per atom."]}, "run_times": {"this_property": ["Our DFT code, HSE06 single point with band energies (5 atoms, 128 k-points, bands at 2 k-points, spin-polarised): 24 s on 16 vCPUs (Intel Xeon)."]}}